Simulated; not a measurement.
{"formula": "Ra2CoMoO6", "space_group": "Fm-3m", "property": "band gap", "method": {"name": "HSE06, without phonons or spin–orbit coupling, but for the values that name the coupling", "program": "dft", "known_error": "In our tests on 44 magnetic insulators of 3d metals, HSE06 missed the measured gap, mostly an edge of absorption, by 0.7 eV on average, and was usually too wide."}, "notes": ["Whether the gap is direct is judged in the zone of the magnetic cell, which is twice as large as the crystal's primitive cell and folds its bands.", "Excitations within a partly filled d shell can absorb light far below this gap.", "That is with the moments along c, and is only an estimate, since a magnet's band edges may be other states in the two methods.", "The remaining notes are on the crystal's structure and ground state.", "Nearly all the compounds of Ra from which the hull is built are copies of like elements' compounds, so a missing competing phase is likelier than usual.", "r²SCAN+U can choose the wrong magnetic order, or give one to a crystal that really has none."], "structure": {"cell": {"a": 8.226}, "sites": [["Ra", "8c", 0.25, 0.25, 0.25], ["Co", "4a", 0, 0, 0], ["Mo", "4b", 0.5, 0.5, 0.5], ["O", "24e", 0.2646, 0, 0]], "relaxed_in": "r²SCAN+U (U = 2.3 eV on Co and 2.7 eV on Mo)", "starting_structure": "a guess, made by putting other elements into another crystal's structure, with its cell estimated from like compounds, by learned potentials and a fit to DFT's volumes"}, "values": {"band_gap_eV": 3.03, "gap_type": "direct", "least_direct_gap_eV": 3.03, "band_gap_with_spin_orbit_eV": 3.02, "sizes_of_the_largest_moments_within_atomic_spheres_μB": {"Co": 2.68}}, "ground_state": {"method": "r²SCAN+U", "program": "dft", "energy_above_hull_meV_per_atom": 0, "band_gap_eV": 2.37, "band_gap_with_spin_orbit_eV": 2.36, "magnetic_order": "antiferromagnetic"}, "notes_on_the_results": {"notes": ["The gap with spin–orbit coupling is HSE06's, less the 0.01 eV that the coupling takes from the gap in r²SCAN+U on this structure."]}, "run_times": {"this_property": ["HSE06 single point with band energies (20 atoms, 24 k-points, bands at 4 k-points, spin-polarised): 52 s on 32 vCPUs (AMD EPYC)."]}}